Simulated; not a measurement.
{"film": "Co", "face": "Co(0001)", "precursor": "Co(Me-amd)2", "co_reactants": ["HCHO"], "abbreviations": {"HMe-amd": "N,N'-dimethylacetamidine, C4H10N2", "Me-amd": "N,N'-dimethylacetamidinate, C4H9N2"}, "about": "A calculated cycle of thermal atomic layer deposition (ALD), in growth on one face of the film itself, so it says nothing of nucleation on another material. Its values are calculated, and use a measurement only where they say so. The precursor and the process may never have been tried, and volatility wasn't calculated. * marks an adsorbed species, (g) a gas and (s) a solid. Formulas show which atoms are joined, and no multiple bonds.", "caveat": "In rev-vdW-DF2's tests of this slab with Cl, CO and an adatom, a finer k-mesh than the energies' moved an energy of adsorption by up to 0.02 eV (1.2%), a wider cell (where the site was the same) by 0.01 eV (0.7%), and more held layers by 0.02 eV (0.9%), where the percentages are of those energies' mean size. r²SCAN+rVV10 makes the clean slab a stronger magnet than rev-vdW-DF2 does (1.80 μB an atom against 1.67), and can stand apart on it: counted from CH₄ and H₂, it puts a C atom 0.67 eV higher, against at most 0.13 on the pure metals without spin.", "series": ["Thermal ALD on Co(0001) with HCHO, in which the metal's precursor changes", "Thermal ALD on Co(0001) from Co(Me-amd)2, in which the co-reactant changes", "Thermal ALD from Co(Me-amd)2 and HCHO, in which the film or its face changes"], "conditions": "Co(Me-amd)2 at 10 Pa for 2 s, then HCHO at 100 Pa for 10 s, each followed by 5 s in vacuum.", "method": {"slab": "The slab was cut from the crystal at rev-vdW-DF2's lattice (a = 2.478, c = 4.003 Å), and is 6.0 Å thick, with its lowest 50% of atoms held. It's a magnet in rev-vdW-DF2, with up to 1.7 μB on an atom, and the learned potentials that proposed its structures take no spin.", "dft": "Plane-wave PAW DFT in our DFT code. Each adsorbed fragment and each step was calculated alone on a slab about 11 to 14 Å wide. Learned potentials proposed poses and paths, and rev-vdW-DF2 gave the structures and the adsorbates' harmonic vibrations. r²SCAN+rVV10, optB88-vdW and RPBE are single points on those. optB88-vdW is close kin to rev-vdW-DF2, so their agreement shows little. RPBE has no dispersion, and can leave a molecule unbound on those structures, which acts as a false barrier to its landing, so its kinetics means little for bulky precursors.", "network": "The steps were listed by rule: the loss of each ligand, the scissions of small fragments, chosen transfers of H and of ligands, and the ways to volatile products. A step outside that list may be faster. A metal complex or silane that any of our cycles doses is taken only in the pose in which it lands, even where a step makes it on the face. Some have a form that is lower by 0.2 to about 2 eV, so such a step can be far too slow. A larger ligand breaks down only by the one or two routes that a rough search with the learned potential PET-MAD found easiest, and takes H in one order. That choice matters: for one Ru precursor, adding other cycles' carbon fragments cut the growth 7 to 600 times, and the precursor's own deposition thousands of times.", "rates": "Harmonic transition-state theory, on the adsorbates' own modes less a saddle's lowest, with those under 50 cm⁻¹ raised to that, and ideal gases with their full entropy. There's no tunnelling, and equivalent paths count once. Diffusion and a molecule's landing in its adsorbed state are assumed to have no barrier. An atom joins or leaves a solid, with no barrier, as a bare adatom. On a flat face a lone one usually lies well above the solid, so the last ligand may leave more easily at a real step or island. A metal atom can also do so with one of the face's O, as at a kink, and in a further run with one halogen. Either can give etching, which may or may not be real. Where DFT's layers of a compound film's own elements, or of Al or Zn, gather into islands, atoms also pass straight between those and the solids, which can speed etching as well as growth, though a step's values are a lone adatom's. Other atoms first have to leave theirs.", "simulation": "Our own mean-field rate equations, with 15 sites a nm² and nothing fitted to measurements, ran from the clean face for up to 100 cycles. Residues can go on building up for thousands, so even a growth that isn't marked as still changing may later fall, or stop. By-products never return, one with a metal, Si or B but no C or H leaves no faster than its vapour pressure in that functional allows (where it isn't also a reactant, and the calculated solids and 100 Pa of O2 can make it up; RPBE's is often many powers of ten above the others', and can give false etching), and the face keeps its structure. In a cycle, residues stay on top and block the face, and a solid that their chemical potentials favour is only noted. The precursor was also run by itself, on the steps that all its cycles on this face share, and once more with its metal's carbides, nitrides, oxides and phosphides free to grow and one atomic layer of the film within reach. Any carbon of its own can also become graphite, with no barrier, in a third such run, and in no other. In those three its own O, and its N except on a nitride, are crowded as its other fragments are. No other solid has a surface of its own, so the model can miss the growth of an oxide that ends a real window. The cycles ended sooner only where they repeated exactly, or were very slow to integrate. Any others are marked as still changing if their deposit varied by over 5% plus 0.005 atoms a nm² in the last 30, unless they swing. A swing's mean can depend on the time steps. Bare foreign adatoms that are under 1e-20 a site name no solid, unless the face also holds islands of them, or bare carbon chains.", "crowding": "A fragment's binding weakens as in DFT's layers of it, or of one with the same two or more atoms other than H, and steeply beyond the densest, which a small cell can make too sharp for a large ligand. Any other, and NH3, is raised by the layer's spreading pressure times its van der Waals footprint, and if it's volatile by at most its binding. Any attraction in DFT's layers is left out, unless single atoms gather into islands. A gas with a calculated vapour pressure counts as volatile above 1e-4 Pa, a sharp switch that can itself start or stop the growth. Only this cycle's own layers lend their curves, so another cycle on this face may crowd the same fragment differently. A molecule that may lie on top of the layer takes almost no room, so one that evaporates slowly can pile up past a layer. A metal complex's saddle is raised as its reactants are, and any other by the mean of its two sides. There are no hydrogen bonds between unlike species, so NH3 and H2O are hindered too much. In 5678 of our rev-vdW-DF2 calculations of a fragment or a saddle in a layer of another, made after this rule was chosen, the mean rise was 0.52 eV, and 0.80 eV by this rule, whose mean error was 0.50 eV (77% of the rises' mean size). 40% of those layers were of O, CO, Cl or F, and 75% on pure metals. A full layer can jam, since a step's products need their whole size in it, which can give a false lack of growth. Growth can be very sensitive to those sizes: making one residue 7% smaller cut one cycle's a hundredfold, and giving fragments that differ only in H their own sizes, in place of one, moved some onsets by over 200 K, in several functionals alike. The model also assumes that H crowds only H, that bare metal atoms crowd only each other, that a co-reactant's own O, N, halogen, Si, B, Al or Zn species crowd only each other (but for O beside a halide or oxide precursor), and that all the rest crowd each other. In DFT's layers those groups do crowd each other. The assumption stands in for a real layer's defects and for reactions on top of it, so the groups' amounts can add up to more than a real face holds. One further run has a single group. Where a layer was calculated in two cells, and its lone fragment binds more strongly in the wider one than in the narrower, that gain is left out, as is any smaller repulsion."}, "checks_against_measurements": ["This model missed our pass mark against published processes (70% of each outcome right, and temperatures within 50 K, better than guessing their median and 75% in order). So did an earlier version, whose cases guided its changes. It ran at its own doses, on flat faces, and is fitted to no case, but wasn't built blind to any. Growth counted, self-limited or not, at any temperature that the paper tried, unless one foreign solid stayed favoured. The figures are rev-vdW-DF2's. Its new cases are too few for a pass. Of 6 processes that grew the metal, it grew it in 3, but all of those are just old cases with one more dose. In 6 that grew an oxide or a nitride, it grew no metal, but nothing else either. For 7 precursors, its temperatures of decomposition were a mean 219 K from the published ones (42% of the absolute temperature; +162 K with its sign), or 120 K (23%; +40 K) if their carbon can become graphite, against 85 K for guessing their median. Many of the published ones are only upper bounds, and one is disputed. On the old cases, which are no test of the changes, it grew the metal in 19 of the 24 that did (RPBE in 4, and rev-vdW-DF2 in 2 if every adsorbate crowds every other), and wrongly in 3 of the 11 that didn't. It was off by 78 K (16%; +58 K) in 18 lowest reported temperatures of growth, against 47 K for guessing, and by 267 K (50%; +255 K) in 8 of decomposition, or 126 K (24%; +37 K) with graphite, against 86 K. Temperatures outside 50 to 650 °C count as those ends, and without graphite 9 of the 15 precursors didn't decompose below 650 °C. Most of the processes that grew the metal burn the ligands of Ru, Rh or Ir, and none confirms the model's growth from a chloride, or of a silicide or an aluminide.", "The model also missed our pass mark on published processes for Co, Cu, Ni, Pt, W and four nitrides, with no silicide or aluminide among them. They were listed beforehand, but the model was then changed after runs on closely related cycles, and a few weren't calculated. In rev-vdW-DF2 it grew the metal in 13 of 15 that did (7 if every adsorbate crowds every other, and 4 in RPBE), though two of those were only a Cu precursor's own decomposition. The count stayed at 13 until more of nitrogen's steps were added, which made it 14, but that came after these results had been seen, so the gain is no test. It grew the metal in just 2 of 12 more that had been set aside as poorer tests. It grew a conducting nitride in 2 of 10 that did, and only from 450 °C. Of 28 that gave an oxide, another nitride or nothing, it wrongly grew the conductor in 11 (4 with that crowding), and nothing in 14. With O₂ or O₃ as the only co-reactant, all 12 processes of Co, Cu, Ni and W really gave oxides, but it gave the metal in 7. It was off by a mean 122 K (23% of the absolute temperature; +89 K with its sign) in 11 lowest reported temperatures of growth, most of all on the nitrides, against 79 K for guessing their median. In 11 temperatures of decomposition, many only bounds and none on Cu or Ni, it was off by 264 K (51%; +264 K), or 135 K (26%; +84 K) with graphite, against 66 K. Those figures count as 650 °C the 2 that didn't grow below that, and the 7 that didn't decompose (1 with graphite).", "Against the tabulated enthalpies of 26 whole reactions of 12 precursors (halides, carbonyls and RuO₄), for each molecule of precursor, the mean absolute error was 1.57 eV (47% of the mean size) in rev-vdW-DF2, 1.59 (47%) in r²SCAN+rVV10, 1.94 (57%) in optB88-vdW and 1.76 (52%) in RPBE. Every one was too far uphill in every method, so the methods' spread doesn't show this error. VASP repeated three of them in all but RPBE, and was a further 0.05 to 0.36 eV uphill (2% to 13% of the error). In rev-vdW-DF2, 93 differences between them of over 0.3 eV (5.1 on average) were 15% off, and 95% had the right sign. So rev-vdW-DF2 missed our pass mark (0.5 eV and 15%). For 3 that burn two precursors' ligands, the mean absolute error was 5.53 eV (8.9% of the mean size) in rev-vdW-DF2, 4.46 (7.1%) in r²SCAN+rVV10, 5.67 (9.1%) in optB88-vdW and 4.88 (7.8%) in RPBE. So rev-vdW-DF2 missed our pass mark (the same).", "Against 15 barriers of small molecules on Ru, Rh, Ir and NiAl, derived from measurements (three are those of functionals that match molecular beams, one of them RPBE), the mean absolute error was 0.41 eV (46% of the mean size) in rev-vdW-DF2, 0.50 (55%) in r²SCAN+rVV10, 0.35 (39%) in optB88-vdW and 0.16 (18%) in RPBE. On average rev-vdW-DF2 put the 7 from the gas 0.56 eV (77%) too low, the 5 splittings on the surface 0.29 eV (31%) too low and the 3 recombinations 0.28 eV (22%) too high. In rev-vdW-DF2, 29 differences between them of over 0.2 eV (0.87 on average) were 58% off, and 86% had the right sign. So rev-vdW-DF2 missed our pass mark (0.2 eV and 25%, with differences under 50% off and 85% right in sign). RPBE met it. Trends between faces are barely tested. No measured case had a halogen, a precursor or a large ligand, or was on Mo or a silicide.", "Against 9 binding energies of H, O and small molecules on Ru, Rh and Ir, derived from measurements, the mean absolute error was 0.33 eV (29% of the mean size) in rev-vdW-DF2, 0.49 (43%) in r²SCAN+rVV10, 0.33 (29%) in optB88-vdW and 0.29 (25%) in RPBE. In rev-vdW-DF2, all of them were too strong. RPBE's error is mostly that of NH₃ and two alkanes, which it binds too weakly or not at all. In rev-vdW-DF2, 7 differences between them of over 0.2 eV (0.61 on average) were 25% off, and 100% had the right sign. So rev-vdW-DF2 missed our pass mark (0.2 eV and 25%, with differences under 50% off and 85% right in sign). Trends between faces are barely tested. No measured case had a halogen, a precursor or a large ligand, or was on Mo or a compound."], "this_network": {"fragments": 70, "steps": {"with a saddle": 110, "with no saddle on their lowest proposed path": 2, "with an estimated top": 1, "left out for want of a value": 1}, "layers": 17, "left_out": ["CH3NH2* → CH3* + NH2*"]}, "how_steps_are_given": "Each functional's list is the reaction energy and the barrier (electronic, in eV), and log10 of the rate constant per second at 200, 300 and 400 °C. All are for the bare face, and count from reactants that lie apart, so crowding changes them. A rate is the constant times each reactant's coverage, and a landing's is for one site at its dose's pressure. The bonds and the prefactor are rev-vdW-DF2's, and the prefactor goes with the electronic barrier at 300 °C. The lists of fastest steps rank only scissions, chosen transfers and desorption, and not additions or most other reverse steps, which may be faster.", "cycle": {"simulation": "rev-vdW-DF2's at 400 °C", "outcome": "self-limited growth, with solid C favoured", "its last cycle's balance for each Co atom, to two figures, without traces but with side reactions, which an endless supply of gas can make huge": "Co(Me-amd)2(g) + 40000 HCHO(g) → Co(s) + 40 CO2(g) + 22 C2H2(g) + 4 HCN(g) + 40000 CO(g) + 40000 H2(g) + 0.27 H2O(g)", "route": "One closed route along that cycle's net flows, for one unit of Co. Others run beside it, so its net reaction needn't be the balance.", "net": {"reaction": "Co(Me-amd)2(g) + 2 HCHO(g) → Co(s) + 2 C2H2(g) + 4 HCN(g) + 2 CO(g) + 7 H2(g)", "electronic energy, and free energy at 200, 300 and 400 °C with each gas at 1 bar, in eV": {"rev-vdW-DF2": [12.04, 2.36, 0.73, -0.91], "r²SCAN+rVV10": [13.24, 3.56, 1.94, 0.29], "optB88-vdW": [11.62, 1.94, 0.31, -1.33], "RPBE": [10.33, 0.65, -0.98, -2.62]}, "agreement": "The functionals disagree on the sign at 300 °C, where they differ by up to 2.92 eV, or 295% of its mean size.", "by_other_methods": {"about": "Enthalpy at 298 K, partly from measurement. The gases and the solid's free atoms are in each method, in Gaussians, with rev-vdW-DF2's vibrations. The atoms condense by their elements' measured enthalpies of sublimation (CRC Handbook, 2000), and a compound forms from its elements in rev-vdW-DF2. It has no spin–orbit coupling, whose lowering of a heavy atom would put deposition further downhill. No rate or simulation uses it. Against the tabulated enthalpies of 12 reductions of gaseous halides and oxides by H₂, the mean absolute error was 0.46 eV (20% of the mean size) in ωB97M-V, 0.55 (23%) in ωB97M(2) and 0.35 (15%) in CCSD(T). So ωB97M-V missed our pass mark (0.5 eV and 15%). On the 26 reactions by which the slabs' methods were checked, the mean absolute error was 0.72 eV (21% of the mean size) in ωB97M-V, 0.85 (25%) in ωB97M(2) and 0.32 (9.4%) in CCSD(T). On the 3 that burn ligands, the mean absolute error was 1.68 eV (2.7% of the mean size) in ωB97M-V, 1.68 (2.7%) in ωB97M(2) and 0.32 (2.1%) in CCSD(T) (on the 1 that gave a value). No scored case had Rh or Ir. The double hybrid ωB97M(2) can break down on Ni and Co complexes: it gives 4.0 eV for Ni(CO)4 → Ni + 4 CO, over twice CCSD(T)'s 1.9. No scored case had Co.", "enthalpy_at_25_°C_eV": {"ωB97M-V": 9.35, "ωB97M(2)": 9.11}}}, "doses": [{"dose": "Co(Me-amd)2", "sum": "Co(Me-amd)2(g) → Co(s) + 4 HCN(g) + 7 H2(g) + 4 C*", "steps": [{"step": "Co(Me-amd)2(g) → Co(Me-amd)2*", "rev-vdW-DF2": [-3.46, 0.0, 3.7, 3.7, 3.7], "r²SCAN+rVV10": [-3.56, 0.0, 3.7, 3.7, 3.7], "optB88-vdW": [-3.42, 0.0, 3.7, 3.7, 3.7], "RPBE": [0.11, 0.11, -9.7, -9.4, -9.1]}, {"step": "Co(Me-amd)2* → Co(CH3NC(CH3)NCH2)(Me-amd)* + H*", "rev-vdW-DF2": [-0.06, 0.66, 7.4, 8.3, 9.0], "r²SCAN+rVV10": [0.13, 0.83, 5.5, 6.8, 7.7], "optB88-vdW": [0.06, 0.78, 6.1, 7.3, 8.1], "RPBE": [0.32, 1.0, 3.8, 5.4, 6.5], "bonds_at_the_saddle": "C–H 1.49 Å", "log10_prefactor": 14.2}, {"step": "Co(CH3NC(CH3)NCH2)(Me-amd)* → Co(Me-amd)* + CH3NC(CH3)NCH2*", "rev-vdW-DF2": [0.12, 0.94, 4.4, 6.2, 7.4], "r²SCAN+rVV10": [-0.26, 0.5, 9.1, 10.0, 10.7], "optB88-vdW": [0.0, 0.89, 4.9, 6.6, 7.7], "RPBE": [-0.83, 0.72, 6.8, 8.1, 9.1], "bonds_at_the_saddle": "Co–N 3.36 Å", "log10_prefactor": 14.4}, {"step": "Co(Me-amd)* → Co* + Me-amd*", "rev-vdW-DF2": [0.01, 0.22, 10.8, 11.1, 11.4], "r²SCAN+rVV10": [-0.04, 0.31, 9.8, 10.4, 10.8], "optB88-vdW": [0.03, 0.2, 11.0, 11.3, 11.6], "RPBE": [0.01, 0.17, 11.2, 11.5, 11.7], "bonds_at_the_saddle": "Co–N 2.85 Å", "log10_prefactor": 13.1}, {"step": "Me-amd* → CH3NC(CH3)NCH2* + H*", "rev-vdW-DF2": [-0.08, 0.61, 8.0, 8.9, 9.5], "r²SCAN+rVV10": [0.13, 0.75, 6.4, 7.6, 8.4], "optB88-vdW": [-0.01, 0.71, 6.9, 8.0, 8.8], "RPBE": [0.08, 0.76, 6.4, 7.5, 8.4], "bonds_at_the_saddle": "C–H 1.53 Å", "log10_prefactor": 14.2}, {"step": "CH3NC(CH3)NCH2* → CH3NC(CH3)NCH* + H*", "times": "2", "rev-vdW-DF2": [-0.24, 0.3, 11.1, 11.5, 11.8], "r²SCAN+rVV10": [-0.26, 0.26, 11.6, 11.9, 12.1], "optB88-vdW": [-0.15, 0.42, 9.9, 10.5, 10.9], "RPBE": [-0.13, 0.43, 9.8, 10.4, 10.8], "bonds_at_the_saddle": "C–H 1.58 Å", "log10_prefactor": 14.2}, {"step": "CH3NC(CH3)NCH* → CH3NC(CH3)NC* + H*", "times": "2", "rev-vdW-DF2": [-0.18, 1.0, 3.0, 4.6, 5.7], "r²SCAN+rVV10": [-0.09, 1.31, -0.3, 1.9, 3.4], "optB88-vdW": [-0.19, 1.11, 1.9, 3.7, 4.9], "RPBE": [-0.34, 1.42, -1.4, 0.9, 2.6], "bonds_at_the_saddle": "C–H 1.62 Å", "log10_prefactor": 13.4}, {"step": "CH3NC(CH3)NC* → CH2NC(CH3)NC* + H*", "times": "2", "rev-vdW-DF2": [0.01, 0.74, 5.8, 7.0, 7.8], "r²SCAN+rVV10": [-0.23, 0.78, 5.4, 6.6, 7.5], "optB88-vdW": [0.17, 0.86, 4.5, 5.9, 6.8], "RPBE": [0.43, 0.99, 3.1, 4.7, 5.8], "bonds_at_the_saddle": "C–H 1.54 Å", "log10_prefactor": 13.5}, {"step": "CH2NC(CH3)NC* → CHNC(CH3)NC* + H*", "times": "2", "rev-vdW-DF2": [-0.24, 0.38, 10.2, 10.7, 11.1], "r²SCAN+rVV10": [0.02, 0.54, 8.5, 9.3, 9.9], "optB88-vdW": [-0.21, 0.42, 9.7, 10.3, 10.8], "RPBE": [-0.25, 0.46, 9.3, 10.0, 10.5], "bonds_at_the_saddle": "C–H 1.59 Å", "log10_prefactor": 14.0}, {"step": "CHNC(CH3)NC* → CNC(CH3)NC* + H*", "times": "2", "rev-vdW-DF2": [-0.55, 0.23, 12.5, 12.8, 13.0], "r²SCAN+rVV10": [-0.6, 0.12, 13.0, 13.1, 13.1], "optB88-vdW": [-0.53, 0.27, 12.1, 12.4, 12.7], "RPBE": [-0.7, 0.07, 13.0, 13.1, 13.1], "bonds_at_the_saddle": "C–H 1.39 Å", "log10_prefactor": 14.8}, {"step": "CNC(CH3)NC* → CNC(CH2)NC* + H*", "times": "2", "rev-vdW-DF2": [0.61, 1.38, -1.5, 0.8, 2.4], "r²SCAN+rVV10": [0.6, 1.53, -3.1, -0.5, 1.3], "optB88-vdW": [0.64, 1.55, -3.3, -0.7, 1.1], "RPBE": [0.74, 2.1, -9.2, -5.5, -3.0], "bonds_at_the_saddle": "C–H 1.53 Å", "log10_prefactor": 13.0}, {"step": "CNC(CH2)NC* → CH2CNC* + CN*", "times": "2", "rev-vdW-DF2": [0.28, 1.16, 0.7, 2.7, 4.1], "r²SCAN+rVV10": [0.17, 1.3, -0.8, 1.5, 3.1], "optB88-vdW": [0.38, 1.28, -0.6, 1.7, 3.2], "RPBE": [0.86, 1.76, -5.8, -2.6, -0.4], "bonds_at_the_saddle": "N–C 1.98 Å", "log10_prefactor": 12.9}, {"step": "CH2CNC* → CH2C* + CN*", "times": "2", "rev-vdW-DF2": [-0.82, 0.32, 10.4, 11.0, 11.4], "r²SCAN+rVV10": [-1.02, 0.19, 11.8, 12.2, 12.4], "optB88-vdW": [-0.85, 0.3, 10.6, 11.2, 11.6], "RPBE": [-0.83, 0.27, 11.0, 11.5, 11.8], "bonds_at_the_saddle": "N–C 1.78 Å", "log10_prefactor": 13.9}, {"step": "CH2C* → CHC* + H*", "times": "2", "rev-vdW-DF2": [-0.21, 0.66, 7.3, 8.3, 8.9], "r²SCAN+rVV10": [-0.42, 0.54, 8.5, 9.3, 9.8], "optB88-vdW": [-0.1, 0.79, 5.9, 7.1, 8.0], "RPBE": [-0.03, 0.85, 5.3, 6.6, 7.5], "bonds_at_the_saddle": "C–H 1.37 Å", "log10_prefactor": 14.0}, {"step": "CHC* → CH* + C*", "times": "2", "rev-vdW-DF2": [0.49, 1.36, -1.0, 1.4, 3.2], "r²SCAN+rVV10": [1.23, 1.84, -6.2, -2.9, -0.5], "optB88-vdW": [0.47, 1.36, -1.1, 1.3, 3.1], "RPBE": [0.66, 1.48, -2.4, 0.3, 2.2], "bonds_at_the_saddle": "C–C 1.91 Å", "log10_prefactor": 13.3}, {"step": "CH* → C* + H*", "times": "2", "rev-vdW-DF2": [0.28, 1.03, 3.3, 5.1, 6.3], "r²SCAN+rVV10": [0.4, 1.22, 1.3, 3.4, 4.9], "optB88-vdW": [0.33, 1.09, 2.7, 4.5, 5.9], "RPBE": [0.44, 1.2, 1.6, 3.6, 5.1], "bonds_at_the_saddle": "C–H 1.66 Å", "log10_prefactor": 14.2}, {"step": "CN* + H* → HCN*", "times": "4", "rev-vdW-DF2": [-0.03, 0.89, 4.2, 5.9, 7.0], "r²SCAN+rVV10": [0.04, 1.07, 2.4, 4.3, 5.7], "optB88-vdW": [-0.03, 0.91, 4.0, 5.7, 6.9], "RPBE": [-0.04, 0.91, 4.0, 5.7, 6.9], "bonds_at_the_saddle": "C–H 1.60 Å", "log10_prefactor": 13.7}, {"step": "HCN* → HCN(g)", "times": "4", "rev-vdW-DF2": [1.91, 1.91, -3.1, 0.4, 2.8], "r²SCAN+rVV10": [2.08, 2.08, -4.9, -1.1, 1.5], "optB88-vdW": [1.76, 1.76, -1.4, 1.7, 3.9], "RPBE": [1.01, 1.01, 6.5, 8.3, 9.5], "log10_prefactor": 17.2}, {"step": "2 H* → H2*, with no saddle by assumption", "times": "7", "note": "Many starts of H2* fell apart as they relaxed on the learned potential PET-MAD, so the simulation lets it split and rejoin with no saddle, beside any path that has one. DFT didn't test that.", "reaction_energy_eV": {"rev-vdW-DF2": 0.81, "r²SCAN+rVV10": 0.94, "optB88-vdW": 0.78, "RPBE": 0.78}}, {"step": "H2* → H2(g)", "times": "7", "rev-vdW-DF2": [0.29, 0.29, 11.6, 12.0, 12.3], "r²SCAN+rVV10": [0.34, 0.34, 11.0, 11.6, 11.9], "optB88-vdW": [0.22, 0.22, 12.4, 12.7, 12.9], "RPBE": [0.02, 0.02, 13.0, 13.1, 13.1], "log10_prefactor": 14.6}, {"step": "Co* → Co(s)", "reaction_energy_eV": {"rev-vdW-DF2": -1.03, "r²SCAN+rVV10": -0.95, "optB88-vdW": -0.98, "RPBE": -0.94}}]}, {"dose": "HCHO", "sum": "2 HCHO(g) + 4 C* → 2 C2H2(g) + 2 CO(g)", "steps": [{"step": "HCHO(g) → HCHO*", "times": "2", "rev-vdW-DF2": [-1.11, 0.0, 5.2, 5.1, 5.1], "r²SCAN+rVV10": [-1.34, 0.0, 5.2, 5.1, 5.1], "optB88-vdW": [-1.03, 0.0, 5.2, 5.1, 5.1], "RPBE": [-0.25, 0.0, 3.3, 3.0, 2.8]}, {"step": "HCHO* → CH2* + O*", "times": "2", "rev-vdW-DF2": [-0.72, 0.66, 6.4, 7.5, 8.4], "r²SCAN+rVV10": [-0.55, 0.71, 5.8, 7.1, 8.0], "optB88-vdW": [-0.73, 0.66, 6.4, 7.5, 8.4], "RPBE": [-0.59, 0.75, 5.4, 6.7, 7.7], "bonds_at_the_saddle": "C–O 1.81 Å", "log10_prefactor": 13.3}, {"step": "CH2* → CH* + H*", "times": "2", "rev-vdW-DF2": [-0.38, 0.19, 11.6, 11.9, 12.1], "r²SCAN+rVV10": [-0.24, 0.37, 9.7, 10.3, 10.7], "optB88-vdW": [-0.37, 0.22, 11.3, 11.6, 11.8], "RPBE": [-0.31, 0.25, 11.0, 11.4, 11.6], "bonds_at_the_saddle": "C–H 1.58 Å", "log10_prefactor": 13.5}, {"step": "CH* + C* → CHC*", "times": "2", "rev-vdW-DF2": [-0.49, 0.87, 3.9, 5.5, 6.7], "r²SCAN+rVV10": [-1.23, 0.61, 6.6, 7.8, 8.6], "optB88-vdW": [-0.47, 0.9, 3.6, 5.3, 6.5], "RPBE": [-0.66, 0.82, 4.4, 6.0, 7.0], "bonds_at_the_saddle": "C–C 1.91 Å", "log10_prefactor": 13.1}, {"step": "CHC* + H* → C2H2*", "times": "2", "rev-vdW-DF2": [-0.25, 0.68, 6.4, 7.6, 8.5], "r²SCAN+rVV10": [-0.32, 0.85, 4.6, 6.2, 7.3], "optB88-vdW": [-0.28, 0.7, 6.2, 7.5, 8.4], "RPBE": [-0.34, 0.73, 5.9, 7.2, 8.2], "bonds_at_the_saddle": "C–H 1.68 Å", "log10_prefactor": 13.6}, {"step": "C2H2* → C2H2(g)", "times": "2", "rev-vdW-DF2": [2.94, 2.94, -14.1, -8.7, -4.9], "r²SCAN+rVV10": [3.12, 3.12, -15.9, -10.2, -6.2], "optB88-vdW": [2.76, 2.76, -12.1, -7.1, -3.5], "RPBE": [2.08, 2.08, -4.8, -1.1, 1.6], "log10_prefactor": 17.2}, {"step": "C* + O* → CO*", "times": "2", "rev-vdW-DF2": [-0.54, 1.74, -5.0, -1.8, 0.5], "r²SCAN+rVV10": [-0.79, 1.6, -3.5, -0.6, 1.5], "optB88-vdW": [-0.55, 1.76, -5.2, -1.9, 0.4], "RPBE": [-0.97, 1.66, -4.1, -1.0, 1.1], "bonds_at_the_saddle": "C–O 1.80 Å", "log10_prefactor": 13.5}, {"step": "CO* → CO(g)", "times": "2", "rev-vdW-DF2": [1.79, 1.79, -2.8, 0.4, 2.6], "r²SCAN+rVV10": [1.69, 1.69, -1.8, 1.2, 3.3], "optB88-vdW": [1.71, 1.71, -2.0, 1.0, 3.2], "RPBE": [1.22, 1.22, 3.2, 5.3, 6.8], "log10_prefactor": 16.1}]}]}, "competing_reactions": {"fastest_steps_of_each_reactant_and_ligand": {"Co(Me-amd)2*": [{"step": "Co(Me-amd)2* → Co(CH3NC(CH3)NCH2)(Me-amd)* + H*", "values": "as above"}, {"step": "Co(Me-amd)2* → Co(Me-amd)* + Me-amd*", "rev-vdW-DF2": [0.13, 1.0, 4.1, 5.9, 7.2], "r²SCAN+rVV10": [-0.25, 0.67, 7.6, 8.8, 9.6], "optB88-vdW": [0.07, 0.94, 4.6, 6.4, 7.6], "RPBE": [-0.59, 0.7, 7.3, 8.5, 9.4], "bonds_at_the_saddle": "Co–N 2.70 Å", "log10_prefactor": 14.7}, {"step": "Co(Me-amd)2* + H* → Co(Me-amd)* + HMe-amd*", "rev-vdW-DF2": [0.54, 1.95, -5.2, -1.6, 0.9], "r²SCAN+rVV10": [0.25, 1.79, -3.4, -0.2, 2.1], "optB88-vdW": [0.5, 1.93, -4.9, -1.4, 1.1], "RPBE": [-0.04, 1.48, -0.2, 2.5, 4.4], "bonds_at_the_saddle": "Co–N 3.67 Å, N–H 1.38 Å", "log10_prefactor": 15.6}, {"step": "Co(Me-amd)2* → Co(Me-amd)2(g)", "rev-vdW-DF2": [3.46, 3.46, -11.6, -5.3, -0.8], "r²SCAN+rVV10": [3.56, 3.56, -12.6, -6.1, -1.6], "optB88-vdW": [3.42, 3.42, -11.2, -4.9, -0.5], "RPBE": [-0.11, 0.0, 13.0, 13.1, 13.1], "log10_prefactor": 25.2}], "HCHO*": [{"step": "HCHO* → HCO* + H*", "rev-vdW-DF2": [-0.28, 0.19, 12.0, 12.2, 12.3], "r²SCAN+rVV10": [-0.18, 0.27, 11.2, 11.5, 11.8], "optB88-vdW": [-0.26, 0.23, 11.6, 11.9, 12.1], "RPBE": [-0.24, 0.23, 11.6, 11.9, 12.1], "bonds_at_the_saddle": "C–H 1.54 Å", "log10_prefactor": 13.9}, {"step": "HCHO* → HCHO(g)", "rev-vdW-DF2": [1.11, 1.11, 5.7, 7.7, 9.0], "r²SCAN+rVV10": [1.34, 1.34, 3.2, 5.6, 7.3], "optB88-vdW": [1.03, 1.03, 6.6, 8.4, 9.6], "RPBE": [0.25, 0.25, 13.0, 13.1, 13.1], "log10_prefactor": 17.4}, {"step": "HCHO* → CH2* + O*", "values": "as above"}], "Me-amd*": [{"step": "Me-amd* → CH3NC(CH3)NCH2* + H*", "values": "as above"}]}, "the_precursor_alone": {"about": "One dose and purge of the precursor on the clean face at 400 °C, in rev-vdW-DF2's simulation.", "gases_given_off_less_taken_up_per_nm2": {"H2(g)": 25, "HCN(g)": 14, "Co(Me-amd)2(g)": -3.5}, "left_on_each_nm2": {"C*": 14, "C2*": 0.052}, "one_of_its_routes": "Co(Me-amd)2(g) → Co(s) + 4 HCN(g) + 7 H2(g) + 4 C*", "steps": [{"step": "Co(Me-amd)2(g) → Co(Me-amd)2*", "values": "as above"}, {"step": "Co(Me-amd)2* → Co(CH3NC(CH3)NCH2)(Me-amd)* + H*", "values": "as above"}, {"step": "Co(CH3NC(CH3)NCH2)(Me-amd)* → Co(Me-amd)* + CH3NC(CH3)NCH2*", "values": "as above"}, {"step": "Co(Me-amd)* → Co* + Me-amd*", "values": "as above"}, {"step": "Me-amd* → CH3NC(CH3)NCH2* + H*", "values": "as above"}, {"step": "CH3NC(CH3)NCH2* → CH3NC(CH3)NCH* + H*", "times": "2", "values": "as above"}, {"step": "CH3NC(CH3)NCH* → CH3NC(CH3)NC* + H*", "times": "2", "values": "as above"}, {"step": "CH3NC(CH3)NC* → CH2NC(CH3)NC* + H*", "times": "2", "values": "as above"}, {"step": "CH2NC(CH3)NC* → CHNC(CH3)NC* + H*", "times": "2", "values": "as above"}, {"step": "CHNC(CH3)NC* → CNC(CH3)NC* + H*", "times": "2", "values": "as above"}, {"step": "CNC(CH3)NC* → CNC(CH2)NC* + H*", "times": "2", "values": "as above"}, {"step": "CNC(CH2)NC* → CH2CNC* + CN*", "times": "2", "values": "as above"}, {"step": "CH2CNC* → CH2C* + CN*", "times": "2", "values": "as above"}, {"step": "CH2C* → CHC* + H*", "times": "2", "values": "as above"}, {"step": "CHC* → CH* + C*", "times": "2", "values": "as above"}, {"step": "CH* → C* + H*", "times": "2", "values": "as above"}, {"step": "CN* + H* → HCN*", "times": "4", "values": "as above"}, {"step": "HCN* → HCN(g)", "times": "4", "values": "as above"}, {"step": "2 H* → H2*, with no saddle by assumption", "times": "7", "values": "as above"}, {"step": "H2* → H2(g)", "times": "7", "values": "as above"}, {"step": "Co* → Co(s)", "values": "as above"}]}, "by_thermodynamics": {"about": "Each reactant's most favourable overall reaction by itself or with the film, whatever its rate, among the calculated solids and this network's gases, by rev-vdW-DF2's free energy at 300 °C.", "Co(Me-amd)2": {"reaction": "Co(Me-amd)2(g) → Co(s) + 7/2 C(s) + 2 N2(g) + 9/2 CH4(g)", "electronic energy, and free energy at 200, 300 and 400 °C with each gas at 1 bar, in eV": {"rev-vdW-DF2": [-3.82, -7.5, -8.17, -8.82], "r²SCAN+rVV10": [-3.8, -7.48, -8.15, -8.8], "optB88-vdW": [-3.9, -7.58, -8.25, -8.9], "RPBE": [-4.54, -8.22, -8.89, -9.55]}, "agreement": "The functionals agree on the sign at 300 °C, where they differ by up to 0.74 eV, or 9% of its mean size."}, "HCHO": {"reaction": "HCHO(g) → 1/2 CO2(g) + 1/2 CH4(g)", "electronic energy, and free energy at 200, 300 and 400 °C with each gas at 1 bar, in eV": {"rev-vdW-DF2": [-1.35, -1.21, -1.19, -1.17], "r²SCAN+rVV10": [-1.45, -1.31, -1.29, -1.28], "optB88-vdW": [-1.33, -1.19, -1.17, -1.15], "RPBE": [-1.36, -1.22, -1.21, -1.19]}, "agreement": "The functionals agree on the sign at 300 °C, where they differ by up to 0.12 eV, or 10% of its mean size."}}, "decomposition_in_the_gas": {"method": "Single points in Gaussian bases in our DFT code, on PBE0-D3(BJ) structures, for the single steps that a search with the learned potential OrbMol-v2 found likeliest. Saddles have transition-state theory's rates, and bonds that break without one a ceiling, from rejoining at every collision. The rates are for 10 Pa of the vapour in 100 Pa of N2, and are forward ones alone, so less is lost where the products rejoin. Surfaces, chains and routes of several steps aren't counted, and can be far faster. Against 5 measured rates of silanes' and aluminium alkyls' eliminations at high pressure, the rates were off by a mean factor of 18.1 in ωB97M-V, 19.8 in PBE0-D3(BJ) and 86.0 in r²SCAN-D4. As free-energy barriers, in ωB97M-V, 8 differences between them of over 0.2 eV (0.68 on average) were 29% off, and 100% had the right sign. So ωB97M-V missed our pass mark (tenfold, with differences under 50% off and 85% right in sign). No transition metal's rate was checked, nor the slowing at low pressure. These rates aren't in the simulation.", "Co(Me-amd)2": {"fastest_at_400_°C": "Co(Me-amd)2 → CoH(Me-amd) + CH3NC(CH3)NCH2", "log10 of a ceiling on the calculated channels' forward rate per second at 200, 300 and 400 °C": {"ωB97M-V": [-8.4, -3.3, 0.2], "PBE0-D3(BJ)": [-9.8, -4.4, -0.7], "r²SCAN-D4": [-8.3, -3.6, -0.1], "ωB97M(2)": [-9.2, -4.0, -0.3]}}, "HCHO": {"fastest_at_400_°C": "HCHO → CO + H2", "log10 of the calculated channels' forward rate per second at 200, 300 and 400 °C": {"ωB97M-V": [-27.2, -20.6, -16.0], "PBE0-D3(BJ)": [-26.6, -20.1, -15.5], "r²SCAN-D4": [-25.1, -18.9, -14.5], "ωB97M(2)": [-28.1, -21.3, -16.5], "CCSD(T)": [-27.1, -20.5, -15.9]}}}}, "simulated_growth": {"about": "Simulated every 25 °C. Growth is the metal's atoms a nm² in the last cycle, and counts from 0.15. It's unlimited, as in chemical vapour deposition, if it's over 30 or if a dose of the precursor by itself still deposits over a quarter as much after 200 to 1,900 s of it, on the shared steps, which lack any traps or routes that this cycle's add. That deposit may then still be changing, by tenfold or more. What one reactant deposits otherwise is named at about that share, and etching is a net loss of the metal. Such rates assume an endless supply of gas. Self-limited growth needn't be saturated, since the cycle may clear the residues that stop a reactant by itself. A window is where growth is self-limited, the metal's share of the deposit is within 9 at.% of the film's, the precursor doesn't go on depositing with its residues, and no foreign solid is named. One is named only if it's favoured at the end of every dose (in unlimited growth, of the precursor's), among the elements and the incomplete set of compounds, nearly all binary, that were calculated. The face also has to hold over one atom a nm² of each of its foreign elements, even if only in whole ligands, so a solid may be favoured within a window too. Of several, the one that gains most for each of its atoms is named, though another may be more stable. All four functionals put every checked deposition from a halide, a carbonyl or RuO4 too far uphill, by about half of its enthalpy's mean size, so a lack of growth, or etching, may be false even where they agree.", "doubt": "With no Hubbard U, rev-vdW-DF2 forms CoO from its elements with a static energy of -1.58 eV, 32% less in size than r²SCAN+rVV10's -2.33, so it may miss an oxide. The precursor's carbon has no sink in the model's main runs, so any that stays shuts the face, and limits the growth by assumption. A lack of deposition by the precursor alone, or a window's upper end, is therefore no sign that it's stable. In the other limit, if its carbon can also become graphite with no barrier, which may be too easy, the precursor alone first goes on depositing at 250 °C in rev-vdW-DF2. Only bare C atoms and chains become graphite, so any other fragments can jam the face, and delay that by over 100 K. Each functional takes free Co(Me-amd)2 at its own lowest spin, with 1 unpaired electron in rev-vdW-DF2, but 3 in r²SCAN+rVV10. On the face they all began from rev-vdW-DF2's spin, so one that favours another may bind it too weakly, by up to several tenths of an eV. Near or below the simulated amounts of C*, DFT's layers rebuild the face or react, so their saturation is unsure, and a real face may go on reacting.", "rev-vdW-DF2": {"outcomes": {"50 to 350 °C": "no growth of Co, with solid C favoured", "375 to 550 °C": "self-limited growth, with solid C favoured", "575 to 650 °C": "no growth of Co, with solid C favoured"}, "°C": [100, 150, 200, 250, 300, 350, 400], "Co in a cycle": [0, 0, 0, 0.013, 0.0076, 0.073, 0.7], "Co from the precursor alone, with no sink for its carbon": [0, 0, 0, 0, 0, 0, 0], "Co from the precursor alone, if its residues can form solids, and its carbon graphite, with no barrier": [0, 0, 0, 0.4, 1.8, 12, 78], "C left in broken ligands by its first dose": [12, 12, 12, 11, 9.8, 14, 14], "at_350_°C_where_the_cycles_give_no_growth": {"left_on_each_nm2": {"C*": 14, "O*": 4.5, "C2*": 0.089}, "most_limiting_step": "C2* + O* → CCO*, in the dose and purge of HCHO. Its barrier on the bare face is 1.82 eV. Made ten times faster both ways, it raises the growth a few cycles later from 0.073 to 0.36, the most of 30 tried that pile up no residue. Over the last 20 of 200 more cycles the mean growth is 0.36 with that haste, and 0.073 without."}}, "r²SCAN+rVV10": {"outcomes": {"50 to 425 °C": "no growth of Co, with solid C favoured", "450 to 650 °C": "self-limited growth, with solid C favoured"}, "°C": [100, 150, 200, 250, 300, 350, 400], "Co in a cycle": [0, 0, 0, 0, 0, 0.015, 0.062], "Co from the precursor alone, with no sink for its carbon": [0.0061, 0, 0, 0, 0, 0, 0], "Co from the precursor alone, if its residues can form solids, and its carbon graphite, with no barrier": [0.0061, 0, 0, 0.0067, 0.32, 2.2, 9.3], "C left in broken ligands by its first dose": [12, 12, 12, 12, 12, 8.2, 9.5], "at_400_°C_where_the_cycles_give_no_growth": {"left_on_each_nm2": {"C2*": 4.5, "O*": 0.97, "C*": 0.37}, "most_limiting_step": "CO* → CO(g), in the dose and purge of HCHO. Its barrier on the bare face is 1.69 eV. Made ten times faster both ways, it raises the growth a few cycles later from 0.062 to 0.24, the most of 39 tried that pile up no residue. Over the last 20 of 200 more cycles the mean growth is 0.24 with that haste, and 0.062 without."}}, "optB88-vdW": {"outcomes": {"50 to 325 °C": "no growth of Co, with solid C favoured", "350 to 650 °C": "self-limited growth, with solid C favoured"}, "°C": [100, 150, 200, 250, 300, 350, 400], "Co in a cycle": [0, 0, 0, 0, 0.096, 0.15, 0.8], "Co from the precursor alone, with no sink for its carbon": [0, 0, 0, 0.02, 0, 0, 0], "Co from the precursor alone, if its residues can form solids, and its carbon graphite, with no barrier": [0, 0, 0, 0.052, 0.79, 2.6, 14], "C left in broken ligands by its first dose": [12, 12, 12, 12, 10, 11, 14], "at_325_°C_where_the_cycles_give_no_growth": {"left_on_each_nm2": {"C*": 13, "O*": 4.6, "C2*": 0.18}, "most_limiting_step": "HCHO* → HCO* + H*, in the dose and purge of HCHO. Its barrier on the bare face is 0.23 eV. Made ten times faster both ways, it raises the growth a few cycles later from 0.098 to 0.38, the most of 32 tried that pile up no residue. Over the last 20 of 200 more cycles the mean growth is 0.38 with that haste, and 0.098 without."}}, "RPBE": {"outcomes": {"50 to 75 °C": "no growth of Co, with solid C favoured", "100 to 200 °C": "no growth of Co", "225 to 250 °C": "no growth of Co, with solid C favoured", "275 to 650 °C": "no growth of Co"}, "°C": [100, 150, 200, 250, 300, 350, 400], "Co in a cycle": [0, 0, 0, 0, 0, 0, 0], "Co from the precursor alone, with no sink for its carbon": [0, 0, 0, 0, 0, 0, 0], "Co from the precursor alone, if its residues can form solids, and its carbon graphite, with no barrier": [0, 0, 0, 0, 0, 0, 0], "C left in broken ligands by its first dose": [0, 0, 0, 0, 0, 0, 0], "at_400_°C_where_the_cycles_give_no_growth": {"left_on_each_nm2": {"O*": 0.79, "C*": 0.074}}}, "rev-vdW-DF2, if every adsorbate crowds every other": {"50 to 250 °C": "no growth of Co, with solid C favoured", "275 to 450 °C": "self-limited growth, with solid C favoured", "475 to 525 °C": "no growth of Co, with solid C favoured", "550 to 600 °C": "self-limited growth, with solid C favoured", "625 to 650 °C": "no growth of Co, with solid C favoured"}}, "one_simulated_cycle": {"about": "Cycle 3 of rev-vdW-DF2's simulation at 400 °C, on each nm². Only the largest amounts are given.", "doses": [{"dose": "Co(Me-amd)2", "gases_given_off_less_taken_up": {"H2(g)": 4.9, "HCN(g)": 2.8, "CO(g)": 1.5, "Co(Me-amd)2(g)": -0.7}, "left_after_its_purge": {"C*": 13, "O*": 0.89, "C2*": 0.12}}, {"dose": "HCHO", "gases_given_off_less_taken_up": {"HCHO(g)": -28000, "H2(g)": 28000, "CO(g)": 28000, "CO2(g)": 28, "C2H2(g)": 16, "H2O(g)": 0.19}, "left_after_its_purge": {"C*": 12, "O*": 2.4, "C2*": 0.13}}]}, "simulated_window_up_to_400_°C": {"rev-vdW-DF2": "none", "r²SCAN+rVV10": "none", "optB88-vdW": "none", "RPBE": "none", "agreement": "No functional has one.", "rev-vdW-DF2, if every adsorbate crowds every other": "none", "rev-vdW-DF2, if the steps whose tops weren't found have no barrier": "none", "self-limited growth, without the window's other conditions": {"rev-vdW-DF2": "375 to 400 °C", "r²SCAN+rVV10": "none", "optB88-vdW": "350 to 400 °C", "RPBE": "none"}}}